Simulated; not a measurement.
{"formula": "CsMgH3", "space_group": "R-3m", "property": "orbital make-up of the electronic states", "method": {"name": "r²SCAN, with Löwdin's projections of the states", "program": "our DFT code", "known_error": "In our tests on 61 crystals, our DFT code and VASP agreed within 0.05 eV on a centre and 1 point on a share nine times in ten, but another choice of orbitals often changes a share by 10 to 60% of itself, and typically moves a centre by 0.1 eV, or by 0.3 for an early metal's d and 0.7 for a metal's p."}, "notes": ["Our DFT code projects the states on free atoms' orbitals, made orthogonal by Löwdin's method, and our own script averages over energy, so counts and shares are approximate.", "A shell's centre is the mean energy of the middle 80% of its filled states, over all its element's atoms, and its marks are the means around their 10% and 90% points. Its count includes its share of the bonds, so a formally empty shell has one too.", "Energies are from the valence-band top, and states are counted down to −12 eV, or −17 for Cs 5p. A shell may have gaps between its marks, so its centre is a mean and needn't be a level. Weight in a distant band can pull a mark far out, and the centre too.", "The shares of the highest filled and the lowest empty state are means over any states that are degenerate with them. Those within 0.3 eV can differ, since a flatter band nearby can outweigh that state.", "The empty d shell of Cs isn't projected on, so the other atoms' shares take in part of that weight.", "These states are calculated without spin–orbit coupling, which would split Cs 5p.", "The remaining notes are on the crystal's structure and ground state.", "The measured crystal that matches it was made under high pressure, and may be only metastable at normal pressure.", "The gap in r²SCAN is typically 20 to 30% too narrow, by our tests."], "caution": "Some of these results are doubtful; see the notes after them.", "structure": {"cell": {"a": 6.232, "c": 22.249}, "sites": [["Cs", "3a", 0, 0, 0], ["Cs", "6c", 0, 0, 0.2132], ["Mg", "3b", 0, 0, 0.5], ["Mg", "6c", 0, 0, 0.3791], ["H", "9e", 0.5, 0, 0], ["H", "18h", 0.1362, 0.8638, 0.5591]], "relaxed_in": "r²SCAN", "starting_structure": "a measured one, of the deuterated compound, from the Crystallography Open Database"}, "values": {"filled_shells": {"Cs 5p": {"electrons_per_atom": 6.0, "centre_eV": -7.52, "lower_mark_eV": -7.9, "upper_mark_eV": -6.8}, "H 1s": {"electrons_per_atom": 1.7, "centre_eV": -1.45, "lower_mark_eV": -3.9, "upper_mark_eV": -0.3}}, "shares_within_0.3_eV_of_the_valence_band_top_percent": {"H 1s": 96, "the rest": 4}, "shares_within_0.3_eV_of_the_conduction_band_bottom_percent": {"H 1s": 3, "the rest": 97}, "shares_of_the_highest_filled_state_percent": {"H 1s": 98, "the rest": 2}, "shares_of_the_lowest_empty_state_percent": {"the rest": 100}}, "ground_state": {"method": "r²SCAN", "program": "our DFT code", "energy_above_hull_meV_per_atom": 0, "magnetic_order": "none"}, "notes_on_the_results": {"notes": ["The highest energy at which Cs 5p holds most of the states is −7.18 eV, and the next band begins 2.30 eV above that.", "The rest of the states lies in shells that aren't named, such as most elements' outer s, or in no orbital, as between the atoms. At the conduction-band bottom it is so large that the named shells are a poor description. Most metals' empty p shells aren't projected on, so their neighbours' counts and shares take in part of that weight."]}, "run_times": {"this_property": ["Our DFT code, r²SCAN single point with density of states (15 atoms, 5×5×5 k-mesh, 11×11×11 k-mesh for the density of states): 14 s on 16 vCPUs (AMD EPYC)."]}}